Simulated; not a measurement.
{"subject": "cubic BN with Zn on 3.12% of the B sites (2.7×10²¹ cm⁻³)", "series": ["Dopants on 3.12% of the B sites of cubic BN (2.7×10²¹ cm⁻³)", "Zn on B in cubic BN"], "host": {"name": "cubic BN", "space_group": "F-43m", "conventional_vectors_ang": {"a": [3.61, 0.0, 0.0], "b": [0.0, 3.61, 0.0], "c": [0.0, 0.0, 3.61]}, "about": "Its lattice was relaxed beforehand in our DFT code, with r²SCAN.", "conduction_edge_at": "X", "valence_edge_at": "Γ"}, "cell": {"about": "One neutral dopant in a periodic cell with the undoped lattice, so the dopants form an ordered array, all of them substitutional, with no pairs, clusters or compensating defects. It doesn't show whether so much can be dissolved, or how much of it would be active in a real sample. In particular, one neutral dopant can't form a negative DX centre by taking another's electron.", "formula": "B31N32Zn", "nearest_dopants_apart_ang": 7.2, "vectors_ang": [[7.219, 0.0, 0.0], [0.0, 7.219, 0.0], [0.0, 0.0, 7.219]]}, "structure": {"method": "r²SCAN in VASP 6.6.1 (our patched build), on a k-mesh of 4×4×4, shifted off Γ, with our own optimiser. PBEsol first relaxed 6 starts with no symmetry in a cell of 64 atoms: the dopant on its site, with its neighbours moved out or in, with a bond broken in either of two ways, and shaken. r²SCAN then relaxed the lowest few there, each with the symmetry that it nearly had, and the best once more with no symmetry and a bond stretched. A form with less symmetry is taken only if it's lower by about 0.03 eV. In r²SCAN, a dopant whose valence differs from the replaced atom's began with a moment, and unless one is given lost it, or was lower without it. A hybrid's own relaxation, which wasn't run, might trap a carrier that this leaves free.", "site": "B site, beside 4 N", "point_group": "-43m", "keeps_the_site's_symmetry": true, "dopant's_move_ang": 0.0, "bonds_ang": ["N 1.808", "N 1.808", "N 1.808", "N 1.808"], "moment_bohr_magnetons": 0.88, "the_replaced_atom's_bonds_ang": ["N 1.563", "N 1.563", "N 1.563", "N 1.563"], "atoms_near_the_dopant_ang": ["Zn 0.000 0.000 0.000", "N 1.044 -1.044 -1.044", "N 1.044 1.044 1.044", "N -1.044 -1.044 1.044", "N -1.044 1.044 -1.044", "B 0.021 1.830 1.830", "B -0.021 1.830 -1.830", "B -0.021 -1.830 1.830", "B 0.021 -1.830 -1.830", "B 1.830 0.021 1.830", "B 1.830 -0.021 -1.830", "B 1.830 1.830 0.021", "B 1.830 -1.830 -0.021", "B -1.830 -0.021 1.830", "B -1.830 0.021 -1.830", "B -1.830 1.830 -0.021", "B -1.830 -1.830 0.021", "N 0.901 -0.901 2.708", "N 0.901 0.901 -2.708", "N 0.901 2.708 -0.901", "N 0.901 -2.708 0.901", "N 2.708 -0.901 0.901", "N 2.708 0.901 -0.901", "N -2.708 -0.901 -0.901", "N -2.708 0.901 0.901", "N -0.901 -0.901 -2.708", "N -0.901 0.901 2.708", "N -0.901 2.708 0.901", "N -0.901 -2.708 -0.901"]}, "lattice_strain": {"method": "r²SCAN in VASP 6.6.1 (our patched build): the doped cell's stress, less the undoped cell's and corrected for the plane waves' cutoff and the forces left on its atoms, over the host's stiffness. This is the strain that would free the cell, to first order, averaged over the dopant's orientations. It includes the free carriers' own effect. The bands below are at the undoped lattice, and the gap's further change is the undoped host's under this strain, in r²SCAN.", "known_error": "Against measured lattices, for 17 dopants in Si, Ge, diamond, GaAs, GaSb and two oxides, the median error in the strain over the dopants' density was 0.25 Å³, or 9%, with every sign right, which passed our check. In those oxides, Nb's in SrTiO₃ was 1% too large, and Sn's in In₂O₃ 37% too small. It has no layered host.", "mean_linear_strain_percent": 0.853, "linear_strain_over_the_dopants'_density_ang3": 3.21, "gap's_further_change_eV": -0.034}, "bands": {"method": "Each method is a self-consistent run in VASP 6.6.1 (our patched build) on the structure above, with a Gaussian smearing of 0.08 eV and no spin–orbit coupling. Our own script unfolds its orbitals by projecting them on the host's Bloch states. A doped cell's band edge is where most of the weight of the host's edge state has gone, so the dopant's own states may lie in the gap beyond it. Where the dopant splits degenerate states, an edge or valley is the mean of those that fold onto one k-point of the cell. Changes are from the same cell with no dopant, and an edge's own shift is against the mean potential at the cores of the host's atoms beyond the dopant's neighbours. A share on an atom is that of the weight within all the atoms' spheres. Carriers count as free where over half of their orbital (or 35%, if that gives a whole number of them) lies on the host's few states nearest the edge, or nearly all on its nearest dozen, and the edge itself holds some. Two filled orbitals that share one such state evenly count as one. The plane waves reach 430 eV, with the PAW files B_GW, N_GW and Zn_GW. Levels are from the doped cell's valence edge, and their ranges are over the k-points that were run. The dopant's own are the states with over a quarter of their weight on it, within the energies that were looked at. For these levels, an edge that isn't well defined is taken as the undoped cell's, aligned by the potential at the cores, or, in a cell with no free carriers or partly filled band, as its lowest empty level, if that is higher.", "known_error": "Which of a dopant's carriers are bound, and its own levels, weren't checked against measurements, and one dopant in a cell can't be a mixture of charge states. Mo on 6.25% of In₂O₃'s In sites has no free electrons here in HSE06, though measured Mo-doped films have 2 to 5×10²⁰ cm⁻³. In our tests on F in ZnO and Al in Si, a cutoff of 620 eV with finer grids moved the meta-GGAs' change of gap, Fermi level and mass by at most 1%. For Al in 54 atoms of Si, a finer k-mesh moved HSE06's by 3%, 1% and under 1%. The array's shape matters. For 147 dopants in two shapes of cell, scaled to one concentration, r²SCAN's change of gap differed by a median of 0.012 eV (28% of it), and for one in ten by over 0.04 eV, or more than its own size.", "HSE06, a screened hybrid": {"k_mesh": "3×3×3, through Γ", "spin": "It was started with a moment, and the array's moments are all parallel. An edge's level is the two spins' mean.", "outcome": "The dopant mixes so strongly with the host's valence band that its holes are neither clearly free nor clearly bound, so they are given no number, Fermi level or mass.", "moment_bohr_magnetons": {"in_the_dopant's_sphere": 0.11, "in_its_neighbours'": 0.41}, "undoped_gap_eV": 5.785, "conduction_edge": {"shift_eV": 0.108, "weight_kept_percent": 96, "on_the_dopant_percent": 4.4, "minority_spin_over_majority_eV": 0.01}, "valence_edge": {"note": "It isn't well defined, since the dopant spreads its weight over levels that lie well apart.", "split_in_the_minority_spin_between": [{"shift_eV": -0.603, "weight_percent": 43}, {"shift_eV": 0.678, "weight_percent": 52}]}, "impurity_bands_in_the_gap": [{"spin": "minority", "mean_eV": 0.46, "range_eV": [0.33, 0.68], "filled_percent": 52, "on_the_dopant_percent": 17, "on_its_neighbours_percent": 39, "can_hold_electrons": 2}], "energies_looked_at_eV": [-1.4, 9.4]}, "r²SCAN, a meta-GGA": {"k_mesh": "6×6×6, shifted off Γ", "spin": "It was started with a moment, and the array's moments are all parallel. An edge's level is the two spins' mean.", "outcome": "The dopant mixes so strongly with the host's valence band that its holes are neither clearly free nor clearly bound, so they are given no number, Fermi level or mass.", "moment_bohr_magnetons": {"cell": 0.92, "in_the_dopant's_sphere": 0.12, "in_its_neighbours'": 0.35}, "undoped_gap_eV": 4.99, "conduction_edge": {"shift_eV": 0.112, "weight_kept_percent": 96, "on_the_dopant_percent": 4.5, "minority_spin_over_majority_eV": 0.011}, "valence_edge": {"note": "It isn't well defined, since the dopant spreads its weight over levels that lie well apart.", "split_in_the_minority_spin_between": [{"shift_eV": -0.597, "weight_percent": 41}, {"shift_eV": 0.505, "weight_percent": 55}]}, "impurity_bands_in_the_gap": [{"spin": "majority", "mean_eV": 0.11, "range_eV": [-0.04, 0.31], "filled_percent": 97, "on_the_dopant_percent": 15, "on_its_neighbours_percent": 33, "can_hold_electrons": 1}, {"spin": "minority", "mean_eV": 0.29, "range_eV": [0.16, 0.5], "filled_percent": 53, "on_the_dopant_percent": 18, "on_its_neighbours_percent": 38, "can_hold_electrons": 2}], "energies_looked_at_eV": [-1.4, 8.6]}, "TASK, a meta-GGA made for band gaps": {"k_mesh": "6×6×6, shifted off Γ", "spin": "It was started with a moment, and the array's moments are all parallel. An edge's level is the two spins' mean.", "outcome": "The dopant mixes so strongly with the host's valence band that its holes are neither clearly free nor clearly bound, so they are given no number, Fermi level or mass.", "moment_bohr_magnetons": {"cell": 0.9, "in_the_dopant's_sphere": 0.11, "in_its_neighbours'": 0.36}, "undoped_gap_eV": 5.444, "conduction_edge": {"shift_eV": 0.121, "weight_kept_percent": 96, "on_the_dopant_percent": 4.7, "minority_spin_over_majority_eV": 0.006}, "valence_edge": {"note": "It isn't well defined, since the dopant spreads its weight over levels that lie well apart.", "split_in_the_minority_spin_between": [{"shift_eV": -0.621, "weight_percent": 38}, {"shift_eV": 0.507, "weight_percent": 57}]}, "impurity_bands_in_the_gap": [{"spin": "majority", "mean_eV": 0.1, "range_eV": [-0.06, 0.32], "filled_percent": 97, "on_the_dopant_percent": 15, "on_its_neighbours_percent": 33, "can_hold_electrons": 1}, {"spin": "minority", "mean_eV": 0.28, "range_eV": [0.13, 0.51], "filled_percent": 54, "on_the_dopant_percent": 18, "on_its_neighbours_percent": 37, "can_hold_electrons": 2}], "energies_looked_at_eV": [-1.5, 9.1]}, "LAK, a meta-GGA made for gaps and bonding": {"k_mesh": "6×6×6, shifted off Γ", "spin": "It was started with a moment, and the array's moments are all parallel. An edge's level is the two spins' mean.", "outcome": "The dopant mixes so strongly with the host's valence band that its holes are neither clearly free nor clearly bound, so they are given no number, Fermi level or mass.", "moment_bohr_magnetons": {"cell": 0.96, "in_the_dopant's_sphere": 0.13, "in_its_neighbours'": 0.38}, "undoped_gap_eV": 5.528, "conduction_edge": {"shift_eV": 0.095, "weight_kept_percent": 96, "on_the_dopant_percent": 4.3, "minority_spin_over_majority_eV": 0.005}, "valence_edge": {"note": "It isn't well defined, since the dopant spreads its weight over levels that lie well apart.", "split_in_the_minority_spin_between": [{"shift_eV": -0.585, "weight_percent": 43}, {"shift_eV": 0.559, "weight_percent": 52}]}, "impurity_bands_in_the_gap": [{"spin": "majority", "mean_eV": 0.13, "range_eV": [-0.01, 0.34], "filled_percent": 99, "on_the_dopant_percent": 16, "on_its_neighbours_percent": 34, "can_hold_electrons": 1}, {"spin": "minority", "mean_eV": 0.35, "range_eV": [0.23, 0.56], "filled_percent": 52, "on_the_dopant_percent": 19, "on_its_neighbours_percent": 38, "can_hold_electrons": 2}], "energies_looked_at_eV": [-1.5, 9.1]}}, "run_times": ["PBEsol relaxation of a doped cell in VASP, 6 runs (64 atoms): 114 to 234 s each on 8 vCPUs (AMD EPYC, Intel Xeon).", "r²SCAN relaxation of a doped cell in VASP (64 atoms): 430 s on 8 vCPUs (AMD EPYC).", "r²SCAN relaxation of a doped cell in VASP (64 atoms): 1,635 s on 32 vCPUs (AMD EPYC).", "r²SCAN stress of the doped cell in VASP (64 atoms): 453 s on 16 vCPUs (Intel Xeon).", "r²SCAN stress of the undoped cell in VASP (64 atoms): 207 s on 16 vCPUs (AMD EPYC).", "r²SCAN bands of the doped cell in VASP (64 atoms): 306 s on 16 vCPUs (AMD EPYC).", "r²SCAN bands of the undoped cell in VASP (64 atoms): 160 s on 16 vCPUs (Intel Xeon).", "TASK bands of the doped cell in VASP (64 atoms): 430 s on 16 vCPUs (Intel Xeon).", "TASK bands of the undoped cell in VASP (64 atoms): 141 s on 16 vCPUs (AMD EPYC).", "LAK bands of the doped cell in VASP (64 atoms): 421 s on 16 vCPUs (Intel Xeon).", "LAK bands of the undoped cell in VASP (64 atoms): 216 s on 16 vCPUs (AMD EPYC).", "HSE06 bands of the doped cell in VASP (64 atoms): 4,741 s on 32 vCPUs (AMD EPYC).", "HSE06 bands of the undoped cell in VASP (64 atoms): 1,458 s on 32 vCPUs (AMD EPYC)."]}